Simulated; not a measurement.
{"formula": "SrV3O7", "space_group": "Pmmn", "property": "phonon spectrum", "method": {"name": "harmonic phonons by finite displacements in r²SCAN+U", "program": "Our DFT code for the forces and phonopy 4.13 for the interpolation, with our own scripts for the force constants and sums", "known_error": "In our tests of r²SCAN, 11 of 136 crystals with a measured structure had an imaginary mode, and in 7 crystals whose lowest mode was at 20i to 73i cm⁻¹, VASP's lay within 9 cm⁻¹ of it."}, "notes": ["The force constants are from frozen waves at 8 distinct wavevectors, on a superlattice that is at least 10 Å across.", "The LO–TO splitting is from Born charges and ε∞ found by perturbation theory in our DFT code with PBEsol+U, on the crystal as relaxed in PBEsol+U, with a U of 2.4 eV on V, so the longitudinal modes and the highest frequency are less sure than the rest.", "The optical frequencies at Γ are without the shift of the longitudinal modes.", "The zone's boundary is listed only where a wave doubles the cell.", "The dispersion's lines are in the reciprocal axes of the conventional cell, and run from Γ up to the wave that doubles the primitive cell. A point with * is interpolated, which is least sure for the lowest branches, and can make a real mode imaginary. At ζ = 0 the longitudinal modes have their shift for that direction.", "A negative frequency is an imaginary one.", "Wavevectors q are in the reciprocal axes of the conventional cell.", "The remaining notes are on the crystal's structure and ground state.", "r²SCAN+U can choose the wrong magnetic order, or give one to a crystal that really has none.", "A U can give moments to a compound with one d electron that really has none, as it does the metal SrVO₃, and VO₂, whose ions really pair."], "caution": "Some of these results are doubtful; see the notes after them.", "values": {"has_imaginary_modes": true, "most_imaginary_frequency_cm-1": -24, "most_imaginary_at": "q = (0, 0, 1/2)", "highest_frequency_cm-1": 1058, "optical_frequencies_at_gamma_cm-1": [77, 79, 97, 100, 102, 110, 120, 131, 146, 154, 163, 177, 197, 198, 199, 212, 213, 216, 229, 229, 260, 264, 268, 272, 282, 296, 297, 320, 323, 324, 334, 344, 344, 376, 394, 396, 400, 421, 423, 435, 450, 464, 491, 496, 516, 518, 542, 546, 558, 562, 583, 583, 660, 663, 696, 697, 720, 940, 948, 967, 984, 1002, 1018], "highest_longitudinal_frequency_at_gamma_cm-1": 1058, "frequencies_at_zone_boundary_cm-1": {"q = (0, 0, 1/2)": [-24, 48, 53, 85, 93, 98, 112, 120, 120, 129, 134, 143, 153, 163, 170, 172, 178, 182, 190, 200, 220, 220, 239, 252, 259, 269, 278, 287, 296, 305, 316, 337, 338, 338, 338, 351, 375, 384, 392, 395, 420, 433, 436, 450, 465, 490, 491, 516, 518, 541, 547, 555, 558, 582, 586, 655, 656, 668, 690, 694, 955, 962, 1000, 1003, 1032, 1057], "q = (0, 1/2, 1/2)": [32, 32, 54, 54, 112, 112, 118, 118, 134, 134, 144, 144, 147, 147, 168, 168, 177, 177, 196, 196, 225, 225, 228, 228, 276, 276, 285, 285, 288, 288, 324, 324, 338, 338, 350, 350, 373, 373, 408, 408, 410, 410, 458, 458, 480, 480, 485, 485, 539, 539, 566, 566, 567, 567, 611, 611, 667, 667, 692, 692, 957, 957, 1008, 1008, 1037, 1037], "q = (0, 1/2, 0)": [44, 44, 53, 53, 93, 93, 99, 99, 126, 126, 145, 145, 146, 146, 177, 177, 202, 202, 213, 213, 227, 227, 229, 229, 277, 277, 285, 285, 285, 285, 316, 316, 340, 340, 347, 347, 372, 372, 413, 413, 420, 420, 458, 458, 480, 480, 484, 484, 539, 539, 567, 567, 572, 572, 656, 656, 697, 697, 717, 717, 944, 944, 982, 982, 1011, 1011], "q = (1/2, 1/2, 1/2)": [58, 58, 88, 88, 106, 106, 110, 110, 122, 122, 137, 137, 153, 153, 160, 160, 201, 201, 209, 209, 229, 229, 256, 256, 257, 257, 299, 299, 306, 306, 314, 314, 320, 320, 368, 368, 386, 386, 406, 406, 432, 432, 435, 435, 499, 499, 512, 512, 533, 533, 555, 555, 594, 594, 627, 627, 650, 650, 670, 670, 966, 966, 998, 998, 1007, 1007], "q = (1/2, 0, 0)": [61, 61, 76, 76, 97, 97, 127, 127, 139, 139, 154, 154, 165, 165, 172, 172, 190, 190, 197, 197, 228, 228, 262, 262, 274, 274, 286, 286, 289, 289, 301, 301, 349, 349, 350, 350, 403, 403, 406, 406, 420, 420, 445, 445, 498, 498, 508, 508, 540, 540, 571, 571, 584, 584, 636, 636, 662, 662, 709, 709, 945, 945, 983, 983, 995, 995], "q = (1/2, 0, 1/2)": [70, 70, 84, 84, 100, 100, 114, 114, 114, 114, 139, 139, 154, 154, 162, 162, 195, 195, 209, 209, 229, 229, 259, 259, 271, 271, 274, 274, 295, 295, 322, 322, 343, 343, 354, 354, 400, 400, 406, 406, 420, 420, 437, 437, 498, 498, 508, 508, 540, 540, 566, 566, 584, 584, 625, 625, 650, 650, 671, 671, 966, 966, 993, 993, 1011, 1011], "q = (1/2, 1/2, 0)": [73, 73, 75, 75, 98, 98, 127, 127, 132, 132, 155, 155, 166, 166, 176, 176, 188, 188, 196, 196, 226, 226, 267, 267, 270, 270, 289, 289, 299, 299, 310, 310, 323, 323, 357, 357, 389, 389, 416, 416, 433, 433, 440, 440, 498, 498, 512, 512, 534, 534, 558, 558, 594, 594, 636, 636, 674, 674, 696, 696, 945, 945, 988, 988, 992, 992]}, "dispersion_cm-1": {"(ζ, 0, 0)": {"ζ = 0": [0, 0, 0, 77, 79, 100, 102, 110, 114, 120, 134, 146, 154, 163, 177, 197, 199, 199, 212, 213, 216, 229, 229, 260, 264, 268, 272, 282, 296, 297, 320, 324, 325, 334, 344, 344, 376, 394, 396, 400, 421, 423, 435, 450, 464, 491, 496, 516, 518, 542, 558, 562, 583, 583, 660, 663, 696, 697, 702, 720, 940, 948, 967, 984, 1002, 1018], "ζ = 1/4*": [23, 42, 85, 89, 94, 102, 109, 109, 112, 129, 139, 159, 163, 165, 176, 183, 184, 196, 212, 218, 221, 227, 238, 252, 260, 269, 275, 285, 301, 301, 302, 313, 334, 342, 347, 368, 369, 396, 404, 412, 416, 417, 443, 459, 479, 479, 515, 521, 522, 540, 553, 572, 573, 589, 652, 662, 670, 682, 707, 710, 941, 948, 971, 985, 996, 1011], "ζ = 1/2": [61, 61, 76, 76, 97, 97, 127, 127, 139, 139, 154, 154, 165, 165, 172, 172, 190, 190, 197, 197, 228, 228, 262, 262, 274, 274, 286, 286, 289, 289, 301, 301, 349, 349, 350, 350, 403, 403, 406, 406, 420, 420, 445, 445, 498, 498, 508, 508, 540, 540, 571, 571, 584, 584, 636, 636, 662, 662, 709, 709, 945, 945, 983, 983, 995, 995]}, "(0, ζ, 0)": {"ζ = 0": [0, 0, 0, 77, 79, 97, 100, 102, 110, 120, 131, 146, 154, 168, 177, 197, 198, 199, 212, 214, 216, 229, 229, 260, 264, 268, 272, 288, 296, 297, 320, 323, 325, 334, 344, 344, 376, 394, 400, 407, 421, 423, 435, 450, 477, 491, 496, 516, 518, 542, 546, 562, 583, 583, 644, 663, 696, 697, 703, 720, 940, 948, 980, 984, 1002, 1018], "ζ = 1/4*": [23, 26, 57, 63, 81, 87, 96, 104, 122, 127, 130, 144, 152, 167, 170, 187, 198, 208, 208, 215, 217, 229, 229, 245, 272, 274, 276, 287, 290, 293, 316, 321, 333, 337, 343, 353, 364, 393, 403, 406, 419, 426, 443, 459, 478, 480, 492, 500, 530, 544, 552, 565, 579, 580, 648, 661, 696, 697, 709, 720, 941, 947, 980, 983, 1005, 1016], "ζ = 1/2": [44, 44, 53, 53, 93, 93, 99, 99, 126, 126, 145, 145, 146, 146, 177, 177, 202, 202, 213, 213, 227, 227, 229, 229, 277, 277, 285, 285, 285, 285, 316, 316, 340, 340, 347, 347, 372, 372, 413, 413, 420, 420, 458, 458, 480, 480, 484, 484, 539, 539, 567, 567, 572, 572, 656, 656, 697, 697, 717, 717, 944, 944, 982, 982, 1011, 1011]}, "(0, 0, ζ)": {"ζ = 0": [0, 0, 0, 77, 79, 97, 100, 102, 110, 120, 131, 146, 163, 177, 183, 198, 199, 200, 212, 213, 216, 229, 229, 260, 264, 269, 272, 282, 296, 299, 320, 323, 325, 334, 344, 344, 376, 394, 396, 400, 421, 423, 435, 450, 464, 491, 511, 516, 518, 542, 546, 558, 562, 583, 583, 660, 664, 696, 697, 722, 940, 953, 967, 1002, 1018, 1058], "ζ = 1/4*": [-13, 42, 48, 65, 72, 95, 102, 110, 123, 132, 139, 143, 148, 179, 182, 184, 188, 189, 195, 208, 217, 225, 236, 254, 262, 268, 275, 285, 295, 302, 316, 331, 332, 337, 342, 347, 376, 387, 396, 398, 422, 426, 435, 450, 465, 491, 501, 516, 518, 542, 547, 558, 559, 583, 585, 660, 662, 676, 693, 706, 948, 957, 984, 1004, 1025, 1058], "ζ = 1/2": [-24, 48, 53, 85, 93, 98, 112, 120, 120, 129, 134, 143, 153, 163, 170, 172, 178, 182, 190, 200, 220, 220, 239, 252, 259, 269, 278, 287, 296, 305, 316, 337, 338, 338, 338, 351, 375, 384, 392, 395, 420, 433, 436, 450, 465, 490, 491, 516, 518, 541, 547, 555, 558, 582, 586, 655, 656, 668, 690, 694, 955, 962, 1000, 1003, 1032, 1057]}}, "density_of_states": {"bin_width_cm-1": 100, "percent_of_modes": [8, 20, 17, 13, 13, 11, 8, 1, 0, 6, 3], "percent_imaginary": "<0.1"}, "mean_frequency_cm-1": null, "zero_point_energy_meV_per_atom": null, "vibrational_entropy_J_per_K_mol_atoms": null, "isochoric_heat_capacity_J_per_K_mol_atoms": null}, "structure": {"origin_choice": 2, "cell": {"a": 5.271, "b": 10.495, "c": 5.398}, "sites": [["Sr", "2a", 0.25, 0.25, 0.1447], ["V", "2b", 0.25, 0.75, 0.4091], ["V", "4e", 0.25, 0.0166, 0.6221], ["O", "2b", 0.25, 0.75, 0.108], ["O", "4e", 0.25, 0.0489, 0.9146], ["O", "8g", 0.0132, 0.6205, 0.5382]], "relaxed_in": "r²SCAN+U (U = 1 eV on V)", "starting_structure": "a measured one from the Crystallography Open Database"}, "ground_state": {"method": "r²SCAN+U", "program": "our DFT code", "energy_above_hull_meV_per_atom": 10, "magnetic_order": "antiferromagnetic"}, "notes_on_the_results": {"notes": ["There are imaginary modes at 1 of the 8 wavevectors that were calculated. The lowest calculated mode is 24i cm⁻¹ at q = (0, 0, 1/2). It has 42% of its kinetic energy on Sr, 32% on V and 26% on O, and moves the atoms mostly along a. O moves furthest. So the crystal would probably distort at 0 K, unless zero-point motion prevents it. Heat can make such a structure stable, which harmonic phonons can't show.", "The sums over the modes don't count as values, since they need every mode to be real. With every imaginary mode taken as a real one of the same size, the sums over the zone give a mean frequency of 392 cm⁻¹, a zero-point energy of 72.9 meV per atom, and at 298 K an entropy of 19.3 and a heat capacity of 18.3 J/(K·mol of atoms). The lowest gap in the spectrum runs from 722 to 940 cm⁻¹.", "The forces are those of its calculated antiferromagnetic order at 0 K."]}, "run_times": {"this_property": ["Our DFT code, r²SCAN+U single point, 87 runs (spin-polarised): from 28 s (22 atoms, 96 k-points) to 2.0 min (44 atoms, 48 k-points) on 16 vCPUs (AMD EPYC), summing to 1.9 h.", "Our DFT code, PBEsol+U single point, 5 runs (22 atoms, spin-polarised): from 8 s (18 k-points, light settings) to 1.9 min (144 k-points) on 4 vCPUs, summing to 3.7 min.", "Our DFT code, PBEsol+U search for the lowest filling of the orbitals, 2 runs (22 atoms, 8 k-points, spin-polarised, light settings): 6 to 7 s each on 4 vCPUs (Intel Xeon 6975P-C).", "Our DFT code, PBEsol+U relaxation (22 atoms, 36 k-points, spin-polarised, 6 steps): 47 s on 4 vCPUs (Intel Xeon 6975P-C).", "Our DFT code, PBEsol+U single point with band energies (22 atoms, 144 k-points, bands at 73 k-points, spin-polarised): 36 s on 16 vCPUs (AMD EPYC).", "Our DFT code, PBEsol+U single point with band energies, 2 runs (22 atoms, 144 k-points, spin-polarised): 38 s (bands at 7 k-points) and 60 s (bands at 25 k-points) on 4 vCPUs (AMD EPYC 9R45).", "Our DFT code, PBEsol+U DFPT permittivity and Born charges with their ground state (22 atoms, 48 k-points, 192-point k-mesh for the field's response in a reduced basis, spin-polarised): 3.8 min on 16 vCPUs (AMD EPYC).", "phonopy, phonon spectrum and thermal properties from given force constants (22 atoms): 5 s on 4 vCPUs (AMD EPYC).", "phonopy, phonon density of states from given force constants (22 atoms): 2 s on 4 vCPUs (AMD EPYC).", "phonopy, phonon dispersion from given force constants (22 atoms): 1 s on 4 vCPUs (AMD EPYC).", "Together these used 32 vCPU-hours."]}}